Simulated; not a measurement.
{"formula": "Sr2CuTeO6", "space_group": "I4/m", "property": "vacancy", "of": {"defect": "O vacancy", "site": ["O", "8h", 0.2017, 0.3025, 0], "charge": 0}, "method": {"name": "r²SCAN supercell, relaxed in a fixed cell", "program": "dft", "known_error": "In 25 pure metals the vacancy's energy was 0.3 eV from the measured one on average and up to 1.1 eV off, and O's in twelve oxides 0.8 eV and up to 1.9; no alloy or metallic compound was checked, and of magnetic compounds only two oxides, whose O vacancies were 0.3 and 0.9 eV too high."}, "notes": ["It is in an antiferromagnetic supercell of 80 atoms that repeats every 10.8 Å.", "In the compound the chemical potential of O is at most its element's, and wherever it is lower, the vacancy costs less by as much.", "Only the neutral defect was calculated, though in a crystal with a gap a charged one may cost less.", "An element's sites are numbered in the order in which the structure lists them.", "The values leave out spin–orbit coupling.", "The remaining notes are on the crystal's structure and ground state.", "r²SCAN can choose the wrong magnetic order, or give one to a crystal that really has none."], "caution": "The crystal's structure or ground state is in some doubt; see the notes after the results.", "structure": {"cell": {"a": 5.415, "c": 8.564}, "sites": [["Sr", "4d", 0, 0.5, 0.25], ["Cu", "2a", 0, 0, 0], ["Te", "2b", 0, 0, 0.5], ["O", "4e", 0, 0, 0.2762], ["O", "8h", 0.2017, 0.3025, 0]], "relaxed_in": "r²SCAN", "starting_structure": "a measured one from the Crystallography Open Database"}, "values": {"formation_energy_with_its_atom_put_in_its_element_eV": 3.12, "the_same_with_no_atom_moved_eV": 3.47, "element_as": "O₂ molecules", "change_of_net_moment_muB": 0.0}, "ground_state": {"method": "r²SCAN", "program": "dft", "energy_above_hull_meV_per_atom": 0, "magnetic_order": "antiferromagnetic"}, "notes_on_the_results": {"notes": ["Of the sites that DFT relaxed, the cheapest is O2.", "Relaxing moves the nearest atoms: 1 Te by 0.06 Å inwards; 1 Cu by 0.03 Å inwards.", "The crystal's gap in r²SCAN is 1.16 eV, and the vacancy leaves 2.0 electrons in it, about 0.5 eV above the valence band.", "A learned potential (PET-OMat) gave DFT its first guesses, and found no other low minimum by pushing the atoms around this vacancy. Also relaxed: another O2, 0.04 eV higher (its largest move is Sr's 0.13 Å and its highest filled level lies about 0.6 eV above the valence band); O1, 0.06 eV higher (its largest move is Te's 0.18 Å and its highest filled level lies about 0.5 eV above the valence band).", "The remaining notes are on the crystal's structure and ground state.", "Without a U, the gap in r²SCAN of a compound with moments on an open d shell can be several times too narrow."]}, "run_times": {"this_property": ["The learned potential PET-OMat, relaxations of a supercell with a vacancy (79 atoms, 3 defect positions): 88 s on 16 vCPUs (AMD EPYC).", "r²SCAN relaxation in a fixed cell, 4 runs (8 k-points, spin-polarised): from 57 s (80 atoms, 5 steps) to 87 s (79 atoms, 8 steps) on 16 vCPUs (AMD EPYC), summing to 4.9 min.", "r²SCAN single point, 7 runs (spin-polarised): from 9 s (20 atoms, 64 k-points) to 80 s (79 atoms, 16 k-points) on 16 vCPUs (AMD EPYC), summing to 5.5 min.", "r²SCAN single point (20 atoms, 32 k-points, spin-polarised): 18 s on 4 vCPUs (AMD EPYC).", "Together these used 3.2 vCPU-hours.", "Its runs, timed or not, include those on the perfect crystal, but not any shared ones behind its element's energy."]}}